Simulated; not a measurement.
{"formula": "K4SiO4", "space_group": "P2_1/c", "property": "orbital make-up of the electronic states", "method": {"name": "r²SCAN, with Löwdin's projections of the states", "program": "our DFT code", "known_error": "In our tests on 61 crystals, our DFT code and VASP agreed within 0.05 eV on a centre and 1 point on a share nine times in ten, but another choice of orbitals often changes a share by 10 to 60% of itself, and typically moves a centre by 0.1 eV, or by 0.3 for an early metal's d and 0.7 for a metal's p."}, "notes": ["Our DFT code projects the states on free atoms' orbitals, made orthogonal by Löwdin's method, and our own script averages over energy, so counts and shares are approximate.", "A shell's centre is the mean energy of the middle 80% of its filled states, over all its element's atoms, and its marks are the means around their 10% and 90% points. Its count includes its share of the bonds, so a formally empty shell has one too.", "What a shell has below the lowest energy that is counted, as in the 2s bands of N, O and F, is left out, so its count can be short.", "Energies are from the valence-band top, and states are counted down to −12 eV, or −17 for K 3p. A shell may have gaps between its marks, so its centre is a mean and needn't be a level. Weight in a distant band can pull a mark far out, and the centre too.", "The shares of the highest filled and the lowest empty state are means over any states that are degenerate with them. Those within 0.3 eV can differ, since a flatter band nearby can outweigh that state.", "The remaining notes are on the crystal's structure and ground state.", "The gap in r²SCAN is typically 20 to 30% too narrow, by our tests."], "caution": "Some of these results are doubtful; see the notes after them.", "structure": {"cell": {"a": 10.34, "b": 6.404, "c": 10.288, "beta": 112.56}, "sites": [["K", "4e", 0.065, 0.0894, 0.2008], ["K", "4e", 0.1582, 0.6112, 0.0801], ["K", "4e", 0.3699, 0.6701, 0.8894], ["K", "4e", 0.4251, 0.1885, 0.7947], ["Si", "4e", 0.2406, 0.131, 0.9885], ["O", "4e", 0.0887, 0.2325, 0.9709], ["O", "4e", 0.219, 0.4995, 0.3434], ["O", "4e", 0.3028, 0.5244, 0.6281], ["O", "4e", 0.3538, 0.1755, 0.5104]], "relaxed_in": "r²SCAN", "starting_structure": "a measured one from the Crystallography Open Database"}, "values": {"filled_shells": {"K 3p": {"electrons_per_atom": 5.9, "centre_eV": -12.59, "lower_mark_eV": -13.0, "upper_mark_eV": -12.3}, "Si 3p": {"electrons_per_atom": 0.9, "centre_eV": -3.0, "lower_mark_eV": -3.1, "upper_mark_eV": -2.1}, "O 2p": {"electrons_per_atom": 5.3, "centre_eV": -1.47, "lower_mark_eV": -3.6, "upper_mark_eV": -0.1}}, "shares_within_0.3_eV_of_the_valence_band_top_percent": {"O 2p": 97, "the rest": 3}, "shares_within_0.3_eV_of_the_conduction_band_bottom_percent": {"O 2p": 2, "the rest": 97}, "shares_of_the_highest_filled_state_percent": {"O 2p": 97, "the rest": 3}, "shares_of_the_lowest_empty_state_percent": {"the rest": 99}}, "ground_state": {"method": "r²SCAN", "program": "our DFT code", "energy_above_hull_meV_per_atom": 0, "magnetic_order": "none"}, "notes_on_the_results": {"notes": ["The highest energy at which K 3p holds most of the states is −12.14 eV, and the next band begins 7.10 eV above that.", "The rest of the states lies in shells that aren't named, such as most elements' outer s, or in no orbital, as between the atoms. At the conduction-band bottom it is so large that the named shells are a poor description. Most metals' empty p shells aren't projected on, so their neighbours' counts and shares take in part of that weight."]}, "run_times": {"this_property": ["Our DFT code, r²SCAN single point with density of states (36 atoms, 36 k-points, 324-point k-mesh for the density of states): 95 s on 16 vCPUs (AMD EPYC)."]}}